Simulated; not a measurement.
{"series": "The ions of HfCp₃₋ₙMeₙ, in the gas", "what_changes": "the number of Cp ligands that Me replaces, n", "about": "These values are gathered from the members' own records, and the series may have further members that aren't given here. A pair of members is compared in the methods that have both. The methods disagree on it if two put it in opposite orders, each by more than any stated margin, and it's otherwise too close to tell if one is within that margin. Signs are counted likewise. A percentage is null where the mean size is within the margin. Agreement between methods doesn't show that they're right.", "quantities": [{"quantity": "the vertical ionisation energy, in eV", "methods_and_checks": ["Single points in PySCF, in a triple-zeta basis with diffuse functions (quadruple zeta for CCSD(T)), on ωB97X-D3(BJ) structures, with a shared spin–orbit shift and, unless the value is vertical, zero-point energy. A member may never have been made. The check that follows covers only the members that are marked as within it. On 24 measured vertical ionisation energies of transition metals' compounds (d⁰ and d¹⁰ halides and oxides, metallocenes and two carbonyls), ωB97M-V is off by a mean of 0.22 eV (2.3%), which passes the limit of 5% that was set beforehand, as do its trends."], "members": [{"member": "HfCp2Me", "ωB97M-V": 5.59, "PBE0-D3(BJ)": 5.63, "r²SCAN-D4": 5.74, "B2GP-PLYP-D3(BJ)": 5.58}, {"member": "HfCpMe2", "ωB97M-V": 6.16, "PBE0-D3(BJ)": 6.2, "r²SCAN-D4": 6.31, "B2GP-PLYP-D3(BJ)": 6.18, "CCSD(T)": 6.22}, {"member": "HfMe3", "ωB97M-V": 6.52, "PBE0-D3(BJ)": 6.55, "r²SCAN-D4": 6.62, "B2GP-PLYP-D3(BJ)": 6.54, "CCSD(T)": 6.58}], "agreement": {"margin": 0.05, "all methods": {"on_each_member's_sign": {"agree": 3, "disagree": 0}, "on_each_pair's_order": {"agree": 3, "disagree": 0}}, "PBE0-D3(BJ) against ωB97M-V": {"on_each_member's_sign": {"agree": 3, "disagree": 0}, "on_each_pair's_order": {"agree": 3, "disagree": 0}, "mean_difference": 0.0367, "mean_absolute_difference_as_percent_of_the_mean_size": 0.6, "mean_absolute_difference_in_changes_between_members_as_percent_of_their_mean_size": 1.1}, "r²SCAN-D4 against ωB97M-V": {"on_each_member's_sign": {"agree": 3, "disagree": 0}, "on_each_pair's_order": {"agree": 3, "disagree": 0}, "mean_difference": 0.133, "mean_absolute_difference_as_percent_of_the_mean_size": 2.2, "mean_absolute_difference_in_changes_between_members_as_percent_of_their_mean_size": 5.4}, "B2GP-PLYP-D3(BJ) against ωB97M-V": {"on_each_member's_sign": {"agree": 3, "disagree": 0}, "on_each_pair's_order": {"agree": 3, "disagree": 0}, "mean_difference": 0.01, "mean_absolute_difference_as_percent_of_the_mean_size": 0.3, "mean_absolute_difference_in_changes_between_members_as_percent_of_their_mean_size": 3.2}, "CCSD(T) against ωB97M-V": {"on_each_member's_sign": {"agree": 2, "disagree": 0}, "on_each_pair's_order": {"agree": 1, "disagree": 0}, "mean_difference": 0.06, "mean_absolute_difference_as_percent_of_the_mean_size": 0.9, "mean_absolute_difference_in_changes_between_members_as_percent_of_their_mean_size": 0.0}}}, {"quantity": "the adiabatic ionisation energy, in eV", "methods_and_checks": ["Single points in PySCF, in a triple-zeta basis with diffuse functions (quadruple zeta for CCSD(T)), on ωB97X-D3(BJ) structures, with a shared spin–orbit shift and, unless the value is vertical, zero-point energy. A member may never have been made. Each ion has the lowest form that any start reached. Other isomers weren't searched for, and may lie lower. The check that follows covers only the members that are marked as within it. On 23 measured adiabatic ionisation energies of transition metals' compounds (small oxides, carbonyls, Cp compounds and three monofluorides), ωB97M-V is off by a mean of 0.22 eV (2.9%), which passes the limit of 5% that was set beforehand, as do its trends."], "members": [{"member": "HfCp2Me", "ωB97M-V": 5.55, "PBE0-D3(BJ)": 5.59, "r²SCAN-D4": 5.69, "B2GP-PLYP-D3(BJ)": 5.56}, {"member": "HfCpMe2", "ωB97M-V": 5.93, "PBE0-D3(BJ)": 5.89, "r²SCAN-D4": 5.96, "B2GP-PLYP-D3(BJ)": 5.92, "CCSD(T)": 6.0}, {"member": "HfMe3", "ωB97M-V": 6.19, "PBE0-D3(BJ)": 6.17, "r²SCAN-D4": 6.19, "B2GP-PLYP-D3(BJ)": 6.18, "CCSD(T)": 6.27}], "agreement": {"margin": 0.05, "all methods": {"on_each_member's_sign": {"agree": 3, "disagree": 0}, "on_each_pair's_order": {"agree": 3, "disagree": 0}}, "PBE0-D3(BJ) against ωB97M-V": {"on_each_member's_sign": {"agree": 3, "disagree": 0}, "on_each_pair's_order": {"agree": 3, "disagree": 0}, "mean_difference": -0.00667, "mean_absolute_difference_as_percent_of_the_mean_size": 0.6, "mean_absolute_difference_in_changes_between_members_as_percent_of_their_mean_size": 12.5}, "r²SCAN-D4 against ωB97M-V": {"on_each_member's_sign": {"agree": 3, "disagree": 0}, "on_each_pair's_order": {"agree": 3, "disagree": 0}, "mean_difference": 0.0567, "mean_absolute_difference_as_percent_of_the_mean_size": 1.0, "mean_absolute_difference_in_changes_between_members_as_percent_of_their_mean_size": 21.9}, "B2GP-PLYP-D3(BJ) against ωB97M-V": {"on_each_member's_sign": {"agree": 3, "disagree": 0}, "on_each_pair's_order": {"agree": 3, "disagree": 0}, "mean_difference": -0.00333, "mean_absolute_difference_as_percent_of_the_mean_size": 0.2, "mean_absolute_difference_in_changes_between_members_as_percent_of_their_mean_size": 3.1}, "CCSD(T) against ωB97M-V": {"on_each_member's_sign": {"agree": 2, "disagree": 0}, "on_each_pair's_order": {"agree": 1, "disagree": 0}, "mean_difference": 0.075, "mean_absolute_difference_as_percent_of_the_mean_size": 1.2, "mean_absolute_difference_in_changes_between_members_as_percent_of_their_mean_size": 3.8}}}, {"quantity": "the adiabatic electron affinity, in eV", "methods_and_checks": ["Single points in PySCF, in a triple-zeta basis with diffuse functions (quadruple zeta for CCSD(T)), on ωB97X-D3(BJ) structures, with a shared spin–orbit shift and, unless the value is vertical, zero-point energy. A member may never have been made. Each ion has the lowest form that any start reached. Other isomers weren't searched for, and may lie lower. The check that follows covers only the members that are marked as within it. On 36 measured adiabatic electron affinities of transition metals' compounds (mostly oxides and carbonyls, with only two halides), ωB97M-V is off by a mean of 0.20 eV (9.8%), which passes the limit of 12% that was set beforehand, as do its trends."], "members": [{"member": "HfCp2Me", "note": "HfCp2Me⁻ holds its electron so weakly that more diffuse functions might bind it markedly more.", "ωB97M-V": 0.09, "PBE0-D3(BJ)": 0.12, "r²SCAN-D4": 0.16, "B2GP-PLYP-D3(BJ)": 0.22}, {"member": "HfCpMe2", "ωB97M-V": 0.25, "PBE0-D3(BJ)": 0.25, "r²SCAN-D4": 0.25, "B2GP-PLYP-D3(BJ)": 0.38, "CCSD(T)": 0.48}, {"member": "HfMe3", "ωB97M-V": 0.42, "PBE0-D3(BJ)": 0.38, "r²SCAN-D4": 0.35, "B2GP-PLYP-D3(BJ)": 0.53, "CCSD(T)": 0.68}], "agreement": {"margin": 0.05, "all methods": {"on_each_member's_sign": {"agree": 3, "disagree": 0}, "on_each_pair's_order": {"agree": 3, "disagree": 0}}, "PBE0-D3(BJ) against ωB97M-V": {"on_each_member's_sign": {"agree": 3, "disagree": 0}, "on_each_pair's_order": {"agree": 3, "disagree": 0}, "mean_difference": -0.00333, "mean_absolute_difference_as_percent_of_the_mean_size": 9.2, "mean_absolute_difference_in_changes_between_members_as_percent_of_their_mean_size": 21.2}, "r²SCAN-D4 against ωB97M-V": {"on_each_member's_sign": {"agree": 3, "disagree": 0}, "on_each_pair's_order": {"agree": 3, "disagree": 0}, "mean_difference": 0.0, "mean_absolute_difference_as_percent_of_the_mean_size": 18.4, "mean_absolute_difference_in_changes_between_members_as_percent_of_their_mean_size": 42.4}, "B2GP-PLYP-D3(BJ) against ωB97M-V": {"on_each_member's_sign": {"agree": 3, "disagree": 0}, "on_each_pair's_order": {"agree": 3, "disagree": 0}, "mean_difference": 0.123, "mean_absolute_difference_as_percent_of_the_mean_size": 48.7, "mean_absolute_difference_in_changes_between_members_as_percent_of_their_mean_size": 6.1}, "CCSD(T) against ωB97M-V": {"on_each_member's_sign": {"agree": 2, "disagree": 0}, "on_each_pair's_order": {"agree": 1, "disagree": 0}, "mean_difference": 0.245, "mean_absolute_difference_as_percent_of_the_mean_size": 73.1, "mean_absolute_difference_in_changes_between_members_as_percent_of_their_mean_size": 17.6}}}, {"quantity": "the peak of the total cross section for ionisation by electrons, in Å²", "methods_and_checks": ["The binary-encounter-Bethe (BEB) model, on PySCF's Hartree–Fock orbitals with its threshold moved to DFT's ionisation energy, or on G₀W₀'s levels from ωB97X-D3(BJ). Both have core potentials beyond Ne. On 1 measured peak cross section of a transition metal's compound, BEB on Hartree–Fock's levels is off by 0.30 Å² (2.0%), but that is too few to judge."], "members": [{"member": "HfCp2Me", "BEB on Hartree–Fock's levels": 29.7, "BEB on G₀W₀'s levels": 33.8}, {"member": "HfCpMe2", "BEB on Hartree–Fock's levels": 21.9, "BEB on G₀W₀'s levels": 24.7}, {"member": "HfMe3", "BEB on Hartree–Fock's levels": 14.4, "BEB on G₀W₀'s levels": 16.2}], "agreement": {"BEB on G₀W₀'s levels against BEB on Hartree–Fock's levels": {"on_each_member's_sign": {"agree": 3, "disagree": 0}, "on_each_pair's_order": {"agree": 3, "disagree": 0}, "mean_difference": 2.9, "mean_absolute_difference_as_percent_of_the_mean_size": 13.2, "mean_absolute_difference_in_changes_between_members_as_percent_of_their_mean_size": 15.0}}}, {"quantity": "the mean static electronic polarisability, in Å³", "methods_and_checks": ["ωB97M-V without its VV10 term, in PySCF, with all electrons in x2c-TZVPPall and diffuse functions. The polarisability is the electronic part alone, from the dipole in small static fields. The check that follows covers only the members that are marked as within it. On 16 measured polarisabilities (of hydrides, halides, three metallocenes and OsO4), ωB97M-V is off by a mean of 0.31 Å³ (3.6%), which passes the limit of 6% that was set beforehand, as do its trends."], "members": [{"member": "HfCp2Me", "ωB97M-V": 23.1}, {"member": "HfCpMe2", "ωB97M-V": 18.6}, {"member": "HfMe3", "ωB97M-V": 14.5}]}]}